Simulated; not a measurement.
{"formula": "BaAgBi", "space_group": "P6_3/mmc", "property": "thermal expansion", "method": {"name": "the quasi-harmonic approximation to first order (Grüneisen's relation), by finite displacements in r²SCAN+rVV10", "program": "The DFT code for the forces and stresses, with our own scripts for the phonons and their sums", "known_error": "In our test of r²SCAN on 24 metals, mostly elements, the mean coefficient near 300 K was typically 10% from the measured one, and nine in ten were within 27%, while along an axis r²SCAN and PBEsol differed by up to 7 × 10⁻⁶/K in seven metals, and by 17 in a layered one."}, "notes": ["The phonons are frozen waves at 4 special wavevectors, in supercells of up to 24 atoms, with the crystal pulled and pushed by up to 0.8%.", "The modes and the stiffness are kept as at 0 K, so above 300 K a real crystal's coefficient usually rises further than these do.", "The full quasi-harmonic approximation, which lets the crystal soften as it swells, is no surer than the first order. Here the full approximation takes each frequency as a straight line in the strain. In our test on seven cubic crystals, a fifth to a third of its rise over the first-order value came from that simplification.", "In our test, a finer set of wavevectors typically moved the Grüneisen parameter of a group of modes by under 0.1, but by up to 0.4, and its mean frequency by up to 6%.", "The listed modes are at the volume of 0 K, and their Grüneisen parameters are for pressure from all sides. A single mode's is less sure than a group's, above all at a low frequency.", "In a metal the axes are much less sure than their mean.", "Left out are defects, melting and other changes of phase, and any anharmonicity beyond the modes' shift with strain.", "A mean coefficient is over the directions, and at one temperature unless a range is named. The bulk moduli are Reuss's bound. Those at 0 and 300 K are the static lattice's at those temperatures' volumes, so they have only the softening that comes from swelling. The modes are grouped by frequency, and their Grüneisen parameters are weighted by heat capacity. Those, the thermal pressures and any compliances are at the volume of 0 K with zero-point motion, and the mean coefficient is the thermal pressure over three times the modulus there.", "Wavevectors q are in the reciprocal axes of the conventional cell.", "The vibrations are calculated without spin–orbit coupling, which can shift them with such heavy atoms."], "caution": "Some of these results are doubtful; see the notes after them.", "values": {"mean_linear_expansion_at_300_K_1e-6_per_K": 14.5, "expansion_by_axis_at_300_K_1e-6_per_K": {"a": 14.6, "b": 14.6, "c": 14.4}, "thermal_pressure_by_axis_at_300_K_MPa_per_K": {"a": 2.1, "b": 2.1, "c": 1.3}, "compliances_at_0_K_per_TPa": {"S11 + S12": 9.13, "S13": -3.93, "S33": 24.2}, "mean_linear_expansion_by_temperature_1e-6_per_K": {"100 K": 12.8, "200 K": 14.2, "300 K": 14.5, "400 K": 14.6, "500 K": 14.7, "700 K": 14.7, "1000 K": 14.8, "1300 K": null}, "mean_linear_expansion_from_300_to_1000_K_1e-6_per_K": 14.7, "fully_quasi_harmonic_expansion_at_300_K_1e-6_per_K": 15.9, "mean_gruneisen_parameter_at_300_K": 1.3, "mean_frequency_by_third_of_the_modes_cm-1": {"lowest": 46, "middle": 75, "highest": 115}, "gruneisen_parameter_by_third_of_the_modes": {"lowest": 0.5, "middle": 1.8, "highest": 1.6}, "part_of_mean_expansion_by_third_of_the_modes_1e-6_per_K": {"lowest": 1.8, "middle": 6.7, "highest": 6.0}, "thermal_pressure_at_300_K_MPa_per_K": 1.6, "zero_point_swelling_percent_of_volume": 0.28, "volume_at_300_K_Å3_per_atom": 33.13, "density_at_300_K_g_per_cm3": 7.59, "static_bulk_modulus_GPa": 38, "bulk_modulus_at_0_K_GPa": 37, "bulk_modulus_at_300_K_GPa": 36, "heat_capacity_at_constant_pressure_at_300_K_J_per_K_mol_atoms": 25.0, "specific_heat_at_300_K_J_per_g_K": 0.165, "calculated_wavevectors": [{"at": "q = (1/4, 0, 0)", "percent_of_zone": 25.0, "modes_as_cm-1_and_gruneisen_parameter": [[31, 1.0], [33, 1.2], [41, -0.4], [47, -0.6], [50, 1.9], [57, 0.2], [61, 1.2], [63, 1.4], [68, 2.2], [75, 2.2], [81, 2.1], [82, 2.1], [85, 1.7], [99, 1.9], [125, 1.5], [128, 1.6], [130, 1.6], [130, 1.4]]}, {"at": "q = (1/4, 0, 1/2)", "percent_of_zone": 25.0, "modes_as_cm-1_and_gruneisen_parameter": [[35, 0.1], [35, 0.1], [41, 1.6], [41, 1.6], [51, -0.2], [51, -0.2], [66, 1.5], [66, 1.5], [72, 2.2], [72, 2.2], [81, 1.9], [81, 1.9], [92, 2.0], [92, 2.0], [127, 1.4], [127, 1.4], [129, 1.6], [129, 1.6]]}, {"at": "q = (1/4, 1/4, 0)", "percent_of_zone": 25.0, "modes_as_cm-1_and_gruneisen_parameter": [[35, -1.8], [39, -0.5], [50, 1.3], [54, 1.4], [54, 0.9], [58, 0.5], [68, 1.4], [74, 2.1], [77, 2.0], [77, 1.9], [79, 1.3], [86, 2.1], [94, 1.7], [95, 1.8], [114, 1.4], [118, 1.6], [134, 1.5], [134, 1.7]]}, {"at": "q = (1/4, 1/4, 1/2)", "percent_of_zone": 25.0, "modes_as_cm-1_and_gruneisen_parameter": [[41, 0.1], [41, 0.1], [52, 0.9], [52, 0.9], [53, 0.6], [53, 0.6], [71, 1.5], [71, 1.5], [76, 2.0], [76, 2.0], [83, 1.9], [83, 1.9], [94, 1.8], [94, 1.8], [116, 1.5], [116, 1.5], [133, 1.6], [133, 1.6]]}]}, "measured": ["Measured: volume 32.17 Å³/atom (293 K, diffraction).", "Measured: volume 32.39 Å³/atom (diffraction)."], "structure": {"cell": {"a": 4.956, "c": 9.218}, "sites": [["Ba", "2a", 0, 0, 0], ["Ag", "2c", "1/3", "2/3", 0.25], ["Bi", "2d", "1/3", "2/3", 0.75]], "relaxed_in": "r²SCAN+rVV10", "starting_structure": "a measured one from the Crystallography Open Database"}, "ground_state": {"method": "r²SCAN+rVV10", "program": "dft", "energy_above_hull_meV_per_atom": 0, "magnetic_order": "none"}, "notes_on_the_results": {"notes": ["The wavevectors were chosen by the learned potentials PET-OMAD and PET-MAD, which give 17.3 and 25.4 × 10⁻⁶/K for the mean coefficient at 300 K, on structures that the potentials relaxed and DFT didn't. In our tests such a set typically missed a denser one's mean coefficient by 1%, and one time in ten by 4%, and an axis by three times as much.", "By 1300 K its length along an axis has changed by over 1.7%, beyond which this first-order theory isn't trusted. At face value, and if the crystal stays solid, its mean coefficient is 14.8 × 10⁻⁶/K at 1300 K, which isn't counted as a result.", "Modes with a negative Grüneisen parameter cancel 4% of what the rest adds to the mean coefficient.", "In DFT the crystal has no imaginary mode at the wavevectors that were calculated for these numbers, near the volume that zero-point motion gives it. The electrons are smeared by 0.25 eV, which can hide an instability that comes from states near the Fermi level. The crystal is stable throughout the zone in the learned potentials PET-OMAD, PET-MAD and PET-OMat, on structures that the potentials relaxed and DFT didn't.", "A separate calculation of its harmonic spectrum, by frozen waves, found no imaginary mode at its own wavevectors.", "The remaining notes are on the crystal's structure and ground state.", "The ground state's bands, in r²SCAN+rVV10, touch or overlap only slightly, and that functional can close a real gap."]}, "run_times": {"this_property": ["The learned potential PET-OMAD, relaxation, and quasi-harmonic phonons in supercells (6-atom unit cell): 68 s on 4 vCPUs (AMD EPYC).", "The learned potential PET-MAD, relaxation, and quasi-harmonic phonons in supercells (6-atom unit cell): 83 s on 4 vCPUs (AMD EPYC).", "The learned potential PET-OMat, relaxation, and quasi-harmonic phonons in supercells (6-atom unit cell): 70 s on 4 vCPUs (AMD EPYC).", "r²SCAN+rVV10 single point, 10 runs (6 atoms, 600 k-points): 27 to 32 s each on 4 vCPUs (Intel Xeon), summing to 5.0 min.", "r²SCAN+rVV10 single point, 48 runs (24 atoms): from 17 s to 78 s (both of those: 32 k-points) on 16 vCPUs, summing to 37 min.", "Together these used 11 vCPU-hours."]}}